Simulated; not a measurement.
{"formula": "MoS2", "space_group": "P6_3/mmc", "property": "a dopant's or impurity's charge states, levels and formation energy", "of": {"defect": "Ni on Mo's site"}, "series": ["Guests on Mo's site in MoS2 (P6_3/mmc)", "Ni on Mo's site in different crystals"], "results": {"r²SCAN+rVV10": {"method": {"name": "r²SCAN+rVV10 supercell at one k-point, searched from several starting structures in PBEsol, corrected for its size, and set against HSE06's band edges, with the energies of the states that are stable or nearly so from a larger supercell of 114 atoms at four k-points", "program": "VASP 6.6.1 for the supercells and the alignment of the band edges, and our DFT code for the host's permittivities, gap in HSE06 and competing phases, with our own scripts for the search, the relaxations and the size correction", "known_error": "As it's run here, against 45 measured levels of 3d metals on a site (19 in Si or Ge), this method was 0.21 eV off on average, or 17% of the gap (101% at worst), and mostly too high, where guessing mid-gap is 24% off. Any that it didn't find in the gap (8) count as at its edge. That missed our pass mark, since it often mistook the change from one guest to another. As it's run here, 30 levels of 3d metals were 0.19 eV from measured ones on average, or 22% of their mean depth, and mostly too high. Any that it didn't find in the gap (1) count as at its edge. The tests of the method as it's run here weren't blind: the calculation, and our rules for which values count, were refined after results on those cases had been seen, though nothing was fitted to them. With earlier builds and no larger supercell, a blind test passed our mark on 28 levels of Ti to Cu, nearly all in tetrahedral semiconductors, whose depths were 0.18 eV from measured ones on average (21% of the mean depth), though both in gaps of over 3.5 eV were 0.8 eV too high. Formation energies were checked only for 8 interstitial 3d metals in Si, and were 0.43 eV (16%) from measured ones on average, and mostly too low.", "formation_energies": "They are VASP's, all lowered by 0.02 eV, which is our DFT code's difference from it on single points at a charge of −1, each with its own elements. That is because VASP's PAW files here are lighter."}, "values": {"host_band_gap_in_HSE06_eV": 1.48, "stable_charges": [1, 0, -1, -2], "further_charges_may_be_stable": true, "transition_levels": [{"charges": "+1/0", "above_valence_band_eV": 0.11, "below_conduction_band_eV": 1.37}, {"charges": "0/-1", "above_valence_band_eV": 0.57, "below_conduction_band_eV": 0.9}, {"charges": "-1/-2", "above_valence_band_eV": 1.12, "below_conduction_band_eV": 0.36}], "formation_energy_with_fermi_level_at_valence_band_top_eV": {"+2": 3.84, "+1": 3.03, "0": 3.14, "-1": 3.72, "-2": 4.83, "-3": 6.55}, "formation_energy_with_fermi_level_in_mid_gap_eV": 2.98, "growth_for_these_energies": {"favours_the_defect": "most", "chemical_potentials_from_elements_at_0_K_eV": {"Ni": -0.71, "Mo": -2.27}, "in_equilibrium_with": ["solid NiS₂ from the Materials Project"]}, "unpaired_electrons": {"+1": 1, "0": null, "-1": null, "-2": null}, "capture_of_a_carrier": {"check_of_the_relaxation_energy": {"method": "r²SCAN+rVV10 in VASP, on its own structures, corrected for each cell's size", "in_the_first_supercell_at_one_k_point_eV": 0.06, "in_114_atoms_with_four_k_points_eV": 0.05}, "charge_before": 0, "captures": "electron", "zero_phonon_line_eV": 0.9, "relaxation_energy_eV": 0.06, "mean_phonon_energy_meV": null, "huang_rhys_factor": null, "classical_barrier_to_nonradiative_capture_eV": null, "emission_peak_if_radiative_eV": 0.85, "emission_width_at_300_K_eV": 0.13}}, "bader_charges": {"method": "Bader's partition of r²SCAN+rVV10's density in our DFT code, on VASP's structures and spins, in units of e. They are usually much smaller than formal charges.", "by_the_cell's_charge": {"+1": {"guest": 0.58, "atom_that_it_replaces": 1.32, "nearest_neighbours": [{"element": "S", "count": 5, "mean_charge": -0.54, "in_the_perfect_crystal": -0.66}]}, "0": {"guest": 0.58, "atom_that_it_replaces": 1.32, "nearest_neighbours": [{"element": "S", "count": 5, "mean_charge": -0.57, "in_the_perfect_crystal": -0.66}]}, "−1": {"guest": 0.57, "atom_that_it_replaces": 1.32, "nearest_neighbours": [{"element": "S", "count": 5, "mean_charge": -0.6, "in_the_perfect_crystal": -0.66}]}, "−2": {"guest": 0.57, "atom_that_it_replaces": 1.32, "nearest_neighbours": [{"element": "S", "count": 5, "mean_charge": -0.63, "in_the_perfect_crystal": -0.66}]}}}, "second_code": {"method": "Our DFT code repeated the stable states in r²SCAN+rVV10 as single points on VASP's structures and spins, with its own PAW files and its own energies of the elements. It then searched each for a lower electronic state, with the spin free and the atoms held. The structures, the band edges, any change in a larger supercell and any hydrogen-like estimate are taken from the first calculation, so those aren't checked.", "levels_above_valence_band": {"(+1/0)": {"VASP_eV": 0.11, "dft_eV": 0.11, "difference_as_percent_of_the_gap": 0.0}, "(0/−1)": {"VASP_eV": 0.57, "dft_eV": 0.56, "difference_as_percent_of_the_gap": -1.0}, "(−1/−2)": {"VASP_eV": 1.12, "dft_eV": 1.1, "difference_as_percent_of_the_gap": -0.9}}, "formation_energy_from_the_elements_in_mid_gap": {"VASP_eV": 4.56, "dft_eV": 4.54, "difference_as_percent": -0.4}, "search_by_charge": {"+1": "It found no state more than 0.05 eV lower.", "0": "It found no state more than 0.05 eV lower.", "−1": "It found no state more than 0.05 eV lower.", "−2": "It found no state more than 0.05 eV lower."}}, "g0w0": {"method": "Our DFT code ran G₀W₀ from r²SCAN, without spin–orbit coupling, on the host's own cell, with a k-mesh of 5×5×2, and on the defect's closed shells, with the supercell's 54 sites and one k-point. A closed shell's quasiparticle gives the level with the atoms held, and our own code corrects that for the cell's size, taking its charge as a point. It also adds the change that treating the layers as dielectric slabs makes to r²SCAN+rVV10's level in that cell. VASP's energy of the relaxation that follows is added where an electron leaves, and subtracted where one arrives. A level that takes several electrons at once is the mean of its steps. These levels weren't converged in the cell's size or checked against measurements, and a d or f level can depend strongly on the functional from which G₀W₀ starts.", "host's_gap_eV": 1.41, "levels": {"(+1/0)": {"r²SCAN+rVV10's_level_as_percent_of_HSE06's_gap": 7, "doubt": "Our DFT code warned of this quasiparticle, or it mixes several of r²SCAN's orbitals.", "G₀W₀'s_level_above_its_valence_band_eV": 0.04, "as_percent_of_its_gap": 3, "steps": [{"from_charge": 0, "to_charge": 1, "G₀W₀'s_level_with_the_atoms_held_eV": 0.02, "r²SCAN+rVV10's_relaxation_energy_eV": 0.05, "change_in_a_larger_supercell_eV": -0.03}]}, "(0/−1)": {"r²SCAN+rVV10's_level_as_percent_of_HSE06's_gap": 39, "G₀W₀'s_level_above_its_valence_band_eV": 0.48, "as_percent_of_its_gap": 34, "steps": [{"from_charge": 0, "to_charge": -1, "G₀W₀'s_level_with_the_atoms_held_eV": 0.58, "r²SCAN+rVV10's_relaxation_energy_eV": 0.06, "change_in_a_larger_supercell_eV": -0.04}]}, "(−1/−2)": {"r²SCAN+rVV10's_level_as_percent_of_HSE06's_gap": 76, "G₀W₀'s_level_above_its_valence_band_eV": 1.15, "as_percent_of_its_gap": 81, "steps": [{"from_charge": -2, "to_charge": -1, "G₀W₀'s_level_with_the_atoms_held_eV": 1.07, "r²SCAN+rVV10's_relaxation_energy_eV": 0.07, "change_in_a_larger_supercell_eV": 0.01}]}}}}, "HSE06": {"method": {"name": "HSE06 supercell at one k-point, with the atoms relaxed from where r²SCAN+rVV10 left them after a search in PBEsol, and also from where the other hybrid did, and corrected for its size, with r²SCAN+rVV10's changes of energy in a larger supercell of 114 atoms at four k-points", "program": "Our DFT code, after the semilocal runs in VASP 6.6.1, with our own scripts for the search, the relaxations and the size correction", "known_error": "As it's run here, against 45 measured levels of 3d metals on a site (19 in Si or Ge), this method was 0.18 eV off on average, or 16% of the gap (101% at worst), where guessing mid-gap is 24% off. Any that it didn't find in the gap (7) count as at its edge. That missed our pass mark, since it often mistook the change from one guest to another. As it's run here, 30 levels of 3d metals were 0.18 eV from measured ones on average, or 21% of their mean depth. Any that it didn't find in the gap (5) count as at its edge. The tests of the method as it's run here weren't blind: the calculation, and our rules for which values count, were refined after results on those cases had been seen, though nothing was fitted to them."}, "values": {"host_band_gap_eV": 1.35, "stable_charges": [0, -1, -2, -3], "transition_levels": [{"charges": "0/-1", "above_valence_band_eV": 0.4, "below_conduction_band_eV": 0.95}, {"charges": "-1/-2", "above_valence_band_eV": 0.98, "below_conduction_band_eV": 0.37}, {"charges": "-2/-3", "above_valence_band_eV": 1.33, "below_conduction_band_eV": 0.02}]}}, "DD-RSH-CAM": {"method": {"name": "DD-RSH-CAM supercell at one k-point, with the atoms relaxed from where r²SCAN+rVV10 left them after a search in PBEsol, and also from where the other hybrid did, and corrected for its size, with r²SCAN+rVV10's changes of energy in a larger supercell of 114 atoms at four k-points", "program": "Our DFT code, after the semilocal runs in VASP 6.6.1, with our own scripts for the search, the relaxations and the size correction", "known_error": "As it's run here, against 42 measured levels of 3d metals on a site (19 in Si or Ge), this method was 0.23 eV off on average, or 19% of the gap (89% at worst), where guessing mid-gap is 24% off. Any that it didn't find in the gap (7) count as at its edge. That missed our pass mark, since it often mistook the change from one guest to another. It gave no value for 3 more. As it's run here, 27 levels of 3d metals were 0.44 eV from measured ones on average, or 51% of their mean depth. We count that as a miss. Any that it didn't find in the gap (7) count as at its edge. It gave no value for 3 more, which may be the harder ones. The tests of the method as it's run here weren't blind: the calculation, and our rules for which values count, were refined after results on those cases had been seen, though nothing was fitted to them."}, "values": {"host_band_gap_eV": 1.38, "stable_charges": [0, -1, -2, -3], "transition_levels": [{"charges": "0/-1", "above_valence_band_eV": 0.29, "below_conduction_band_eV": 1.09}, {"charges": "-1/-2", "above_valence_band_eV": 0.89, "below_conduction_band_eV": 0.49}, {"charges": "-2/-3", "above_valence_band_eV": 1.23, "below_conduction_band_eV": 0.15}], "capture_of_a_carrier": {"charge_before": 0, "captures": "electron", "zero_phonon_line_eV": 1.09, "relaxation_energy_eV": 0.04, "mean_phonon_energy_meV": null, "huang_rhys_factor": null, "classical_barrier_to_nonradiative_capture_eV": null, "emission_peak_if_radiative_eV": 1.05, "emission_width_at_300_K_eV": 0.11}}}}, "agreement": "The functionals r²SCAN+rVV10, HSE06 and DD-RSH-CAM agree that this defect can turn negative (an acceptor level), but not on whether it can also turn positive (a donor level): in r²SCAN+rVV10 it is stable at a charge of +1, 0, −1 and −2; in HSE06 and DD-RSH-CAM at 0, −1, −2 and −3. A level counts here however deep it is, and needn't dope the crystal. Further charges may be stable in r²SCAN+rVV10. Of the levels that can be compared, (0/−1) differs most: r²SCAN+rVV10, HSE06 and DD-RSH-CAM put it 39%, 30% and 21% of the way up their gaps, and differ by 18% of the gap. These results aren't independent: the hybrids start from r²SCAN+rVV10's structures and spins, or from each other's, and try no other charge, and r²SCAN+rVV10 takes HSE06's band edges. At a charge of 0 their spins differ, with a net moment of 0 μB in r²SCAN+rVV10, 0 μB in HSE06 and 4 μB in DD-RSH-CAM. At a charge of −1 their spins differ, with a net moment of 1 μB in r²SCAN+rVV10, 5 μB in HSE06 and 5 μB in DD-RSH-CAM. At a charge of −2 their spins differ, with a net moment of 0 μB in r²SCAN+rVV10, 0 μB in HSE06 and 2 μB in DD-RSH-CAM. At a charge of −3 their spins differ, with a net moment of 1 μB in r²SCAN+rVV10, 1 μB in HSE06 and 3 μB in DD-RSH-CAM.", "formation_energy_from_the_elements_in_mid_gap": {"about": "The guest comes from its element at 0 K, and any atom that it replaces returns to its own, so no compound limits their chemical potentials. The Fermi level is in the middle of HSE06's gap, and each method has its own lowest charge there. The elements have r²SCAN's structures and magnetic orders in each method, but for weak moments and moves worth under 0.05 eV, and any change that r²SCAN found in a larger supercell is added in each. Unless it's noted otherwise, the r²SCAN and rev-vdW-DF2 values are VASP's, shifted by our DFT code's difference from it on single points in r²SCAN. The HSE06 value comes from the same code and supercells as its levels, with no dispersion forces. The rev-vdW-DF2 value comes from single points in VASP on r²SCAN's structures and spins, at each charge within 0.5 eV of the lowest in r²SCAN. HSE06's and rev-vdW-DF2's formation energies haven't been checked against measurements. HSE06's value rests on elemental Mo and Ni, and a hybrid is poorly suited to a magnetic metal.", "r²SCAN+rVV10": {"program": "VASP, shifted towards our DFT code", "charge": -1, "energy_eV": 4.54}, "HSE06": {"program": "our DFT code", "charge": -1, "energy_eV": 4.63, "by_charge_with_fermi_level_at_valence_band_top_eV": {"0": 4.9, "−1": 5.3, "−2": 6.28, "−3": 7.61}}, "rev-vdW-DF2": {"program": "VASP, shifted towards our DFT code", "charge": -1, "energy_eV": 4.41}, "agreement": {"on_the_sign": "they agree", "spread_eV": 0.22, "spread_as_percent_of_the_mean_size": 5}}, "explaining_quantities": {"about": "These are for the first supercell, and the charges that came out stable, except those whose energy is only an estimate. Each functional relaxes from the last one's structure, and stops once it's predicted to gain under 8 meV more (16 in r²SCAN, after its first step), so distances may be a few hundredths of an Å off its own minimum, or still the last one's. One k-point can split bonds that should be equal, by as much as 6% for a soft centre in a narrow gap, and so a splitting of that size doesn't show a real distortion. A guest's move off its site may be false too. Orbitals are Kohn–Sham ones at the supercell's one k-point, which misses the band edges, and count from that functional's own valence-band top with no correction for the cell's charge, so they aren't transition levels. The nearest atoms needn't all be bonded.", "host_band_edges_on_r²SCAN+rVV10's_structure_with_the_mean_potentials_aligned": {"r²SCAN+rVV10": {"valence_band_top_eV": 0.0, "conduction_band_bottom_eV": 1.02}, "HSE06": {"valence_band_top_eV": -0.29, "conduction_band_bottom_eV": 1.19}}, "host_static_permittivity_in_r²SCAN_principal_values": [5.8, 14.8, 14.8], "r²SCAN+rVV10": {"moments_and_shares": "within VASP's atomic spheres", "nearest_atoms_of_the_replaced_atom_Å": {"S": [2.4, 2.4, 2.4, 2.4, 2.4, 2.41]}, "by_charge": {"+1": {"no_atom_moved_in_this_functional": true, "nearest_atoms_Å": {"S": [2.2, 2.2, 2.23, 2.25, 2.38], "Mo": [2.8]}, "guest_off_its_site_Å": 0.53, "largest_move_of_a_host_atom_Å": 0.3, "the_cell's_moment_μB": 1, "moment_on_the_guest_μB": 0.07, "highest_filled_orbital": {"eV": -0.38, "percent_on_the_guest": 2}, "lowest_empty_orbital": {"eV": -0.17, "percent_on_the_guest": 9}}, "0": {"is_settled": false, "no_atom_moved_in_this_functional": true, "nearest_atoms_Å": {"S": [2.19, 2.22, 2.22, 2.23, 2.4], "Mo": [2.75]}, "guest_off_its_site_Å": 0.59, "largest_move_of_a_host_atom_Å": 0.34, "the_cell's_moment_μB": 0, "highest_filled_orbital": {"eV": -0.12, "percent_on_the_guest": 9}, "lowest_empty_orbital": {"eV": 0.26, "percent_on_the_guest": 8}}, "-1": {"is_settled": false, "no_atom_moved_in_this_functional": true, "nearest_atoms_Å": {"S": [2.19, 2.2, 2.2, 2.22, 2.38], "Mo": [2.75]}, "guest_off_its_site_Å": 0.6, "largest_move_of_a_host_atom_Å": 0.37, "the_cell's_moment_μB": 1, "moment_on_the_guest_μB": 0.06, "highest_filled_orbital": {"eV": 0.37, "percent_on_the_guest": 7}, "lowest_empty_orbital": {"eV": 0.7, "percent_on_the_guest": 9}}, "-2": {"is_settled": false, "no_atom_moved_in_this_functional": true, "nearest_atoms_Å": {"S": [2.18, 2.19, 2.2, 2.2, 2.39], "Mo": [2.74]}, "guest_off_its_site_Å": 0.63, "largest_move_of_a_host_atom_Å": 0.41, "the_cell's_moment_μB": 0, "highest_filled_orbital": {"eV": 0.76, "percent_on_the_guest": 7}, "lowest_empty_orbital": {"eV": 1.14, "percent_on_the_guest": 18}}}}, "HSE06": {"moments_and_shares": "Hirshfeld's and Voronoi's, in our DFT code", "nearest_atoms_of_the_replaced_atom_Å": {"S": [2.39, 2.39, 2.39, 2.39, 2.39, 2.39]}, "by_charge": {"0": {"nearest_atoms_Å": {"S": [2.18, 2.2, 2.21, 2.23, 2.39], "Mo": [2.79]}, "guest_off_its_site_Å": 0.56, "largest_move_of_a_host_atom_Å": 0.32, "the_cell's_moment_μB": 0, "highest_filled_orbital": {"eV": -0.33, "percent_on_the_guest": 4}, "lowest_empty_orbital": {"eV": 0.69, "percent_on_the_guest": 7}}, "-1": {"nearest_atoms_Å": {"S": [2.37, 2.38, 2.38, 2.38, 2.38, 2.39]}, "guest_off_its_site_Å": 0.04, "largest_move_of_a_host_atom_Å": 0.04, "the_cell's_moment_μB": 5, "moment_on_the_guest_μB": 1.53, "highest_filled_orbital": {"eV": 0.22, "percent_on_the_guest": 5}, "lowest_empty_orbital": {"eV": 1.2, "percent_on_the_guest": 10}}, "-2": {"nearest_atoms_Å": {"S": [2.18, 2.18, 2.19, 2.2, 2.38], "Mo": [2.76]}, "guest_off_its_site_Å": 0.61, "largest_move_of_a_host_atom_Å": 0.39, "the_cell's_moment_μB": 0, "highest_filled_orbital": {"eV": 0.79, "percent_on_the_guest": 4}, "lowest_empty_orbital": {"eV": 1.52, "percent_on_the_guest": 0}}, "-3": {"nearest_atoms_Å": {"S": [2.18, 2.18, 2.19, 2.2, 2.44], "Mo": [2.76]}, "guest_off_its_site_Å": 0.61, "largest_move_of_a_host_atom_Å": 0.34, "the_cell's_moment_μB": 1, "moment_on_the_guest_μB": 0.45, "highest_filled_orbital": {"eV": 1.2, "percent_on_the_guest": 7}, "lowest_empty_orbital": {"eV": 1.43, "percent_on_the_guest": 0}}}}, "DD-RSH-CAM": {"moments_and_shares": "Hirshfeld's and Voronoi's, in our DFT code", "nearest_atoms_of_the_replaced_atom_Å": {"S": [2.39, 2.39, 2.39, 2.39, 2.39, 2.39]}, "by_charge": {"0": {"nearest_atoms_Å": {"S": [2.36, 2.37, 2.39, 2.51, 2.54, 2.55]}, "guest_off_its_site_Å": 0.19, "largest_move_of_a_host_atom_Å": 0.13, "the_cell's_moment_μB": 4, "moment_on_the_guest_μB": 1.73, "highest_filled_orbital": {"eV": -0.39, "percent_on_the_guest": 2}, "lowest_empty_orbital": {"eV": 0.47, "percent_on_the_guest": 3}}, "-1": {"nearest_atoms_Å": {"S": [2.39, 2.4, 2.4, 2.47, 2.47, 2.48]}, "guest_off_its_site_Å": 0.09, "largest_move_of_a_host_atom_Å": 0.09, "the_cell's_moment_μB": 5, "moment_on_the_guest_μB": 1.78, "highest_filled_orbital": {"eV": 0.16, "percent_on_the_guest": 4}, "lowest_empty_orbital": {"eV": 1.03, "percent_on_the_guest": 4}}, "-2": {"nearest_atoms_Å": {"S": [2.33, 2.35, 2.42, 2.44, 2.45, 2.95]}, "guest_off_its_site_Å": 0.34, "largest_move_of_a_host_atom_Å": 0.22, "the_cell's_moment_μB": 2, "moment_on_the_guest_μB": 1.67, "highest_filled_orbital": {"eV": 0.58, "percent_on_the_guest": 3}, "lowest_empty_orbital": {"eV": 1.52, "percent_on_the_guest": 2}}, "-3": {"nearest_atoms_Å": {"S": [2.31, 2.32, 2.4, 2.41, 2.42, 2.94]}, "guest_off_its_site_Å": 0.36, "largest_move_of_a_host_atom_Å": 0.19, "the_cell's_moment_μB": 3, "moment_on_the_guest_μB": 1.68, "highest_filled_orbital": {"eV": 1.04, "percent_on_the_guest": 3}, "lowest_empty_orbital": {"eV": 1.46, "percent_on_the_guest": 0}}}}}, "structure": {"host": {"relaxed_in": "r²SCAN+rVV10", "relaxed_by": "our DFT code", "cell": {"a": 3.173, "c": 12.436}, "sites": [["Mo", "2c", "1/3", "2/3", 0.25], ["S", "4f", "1/3", "2/3", 0.6249]], "starting_structure": "a measured one from the Crystallography Open Database"}, "defect_in_r²SCAN+rVV10": {"supercell_vectors_Å": [[9.52, 0.0, 0.0], [4.76, 8.244, 0.0], [0.0, 0.0, 12.436]], "the_16_nearest_atoms_from_the_guest_by_charge_Å": {"+1": [["S", 1.6, -0.57, -1.4], ["S", -1.69, -0.46, -1.34], ["S", -1.51, -0.32, 1.62], ["S", 1.44, -0.45, 1.67], ["S", -0.12, 2.13, -1.07], ["Mo", 1.54, -2.33, 0.19], ["Mo", -1.69, -2.29, 0.21], ["Mo", 3.08, 0.44, 0.22], ["S", -0.13, 2.52, 1.99], ["Mo", -3.29, 0.5, 0.24], ["S", -0.1, -3.24, -1.33], ["Mo", 1.44, 3.23, 0.35], ["S", -0.09, -3.17, 1.77], ["Mo", -1.71, 3.24, 0.38], ["S", 3.02, 2.3, -1.26], ["S", -3.26, 2.33, -1.27]], "0, not settled": [["S", 1.6, -0.5, -1.41], ["S", -1.52, -0.25, 1.59], ["S", -1.71, -0.42, -1.36], ["S", 1.45, -0.39, 1.66], ["S", -0.13, 2.15, -1.05], ["Mo", 1.56, -2.26, 0.18], ["Mo", -1.71, -2.22, 0.2], ["Mo", 3.08, 0.52, 0.22], ["S", -0.13, 2.55, 1.97], ["Mo", -3.3, 0.59, 0.23], ["S", -0.1, -3.16, -1.33], ["S", -0.09, -3.09, 1.75], ["Mo", 1.43, 3.28, 0.36], ["Mo", -1.72, 3.28, 0.35], ["S", 3.02, 2.37, -1.27], ["S", -3.28, 2.4, -1.29]], "-1, not settled": [["S", -1.68, -0.39, -1.35], ["S", -1.5, -0.23, 1.6], ["S", 1.64, -0.46, -1.39], ["S", 1.47, -0.32, 1.63], ["S", -0.07, 2.15, -1.03], ["Mo", 1.6, -2.23, 0.19], ["Mo", -1.69, -2.21, 0.2], ["S", -0.08, 2.55, 1.97], ["Mo", 3.17, 0.55, 0.22], ["Mo", -3.28, 0.6, 0.23], ["S", -0.05, -3.12, -1.33], ["S", -0.05, -3.06, 1.75], ["Mo", 1.51, 3.31, 0.34], ["Mo", -1.68, 3.31, 0.34], ["S", 3.08, 2.4, -1.28], ["S", -3.22, 2.43, -1.29]], "-2, not settled": [["S", -1.66, -0.36, 1.37], ["S", -1.49, -0.21, -1.6], ["S", 1.67, -0.39, 1.38], ["S", 1.5, -0.23, -1.6], ["S", -0.01, 2.15, 1.03], ["Mo", -1.66, -2.18, -0.19], ["Mo", 1.67, -2.17, -0.18], ["S", -0.02, 2.55, -1.95], ["Mo", 3.24, 0.62, -0.2], ["Mo", -3.25, 0.64, -0.2], ["S", 0.01, -3.06, 1.34], ["S", 0.01, -3.01, -1.74], ["Mo", 1.59, 3.36, -0.32], ["Mo", -1.61, 3.35, -0.32], ["S", 3.15, 2.46, 1.3], ["S", -3.16, 2.47, 1.3]]}}}, "notes": {"on all the methods": ["Charges from +2 to −4 were calculated, in a supercell of 54 atoms whose images lie 9.5 Å apart. There, at one mean-value k-point, away from Γ, VASP relaxed 114 defect structures with PBEsol, and then, with r²SCAN+rVV10, the best at each charge that the defect held. A relaxation stops, often at its first step in the second functional, once it is predicted to gain under 4 meV more in the first or 8 meV in the second (16 after its first step), and that gain is counted. One that runs out of steps may have up to 50 meV left. The size correction (after Kumagai and Oba) uses a static permittivity of 5.8 to 14.8 by axis. That correction takes the crystal as uniform, and served for the search's comparisons of sites, structures and spins in PBEsol and r²SCAN+rVV10, and for relaxation energies. For the formation energies and levels it was then replaced, in each functional and supercell, by a like correction for a Gaussian charge in a stack of dielectric slabs, one for each layer, with 0.7 Å of vacuum between them and the same overall permittivities. That includes a dipole across the nearest gap between layers, whose size was matched to the far atoms' potentials. None of the tests against measurements used the slabs. Of the structures in PBEsol, 64 began from random distortions, at charges of +1, 0, −1, −2, −3 and −4, and four of these came to no usable end. Where PBEsol left other forms near the best there, the lowest few were relaxed in r²SCAN+rVV10 too. Last, four in PBEsol began from the best structure of a nearby charge. That stage found no clearly lower state that is counted. Since the first supercell's size can decide between close structures, three more of them, at charges of 0, −1 and −2, were relaxed in r²SCAN+rVV10 in a larger one too. No clearly lower state came of that.", "Only the nearest neighbours are listed, so longer bonds may be left out.", "Every value leaves out spin–orbit coupling, which in r²SCAN+rVV10 hardly changes the host's gap.", "The host was relaxed with its symmetry kept. On a coarser k-mesh that both codes took, VASP's gap with the supercell's PAW files differs from our DFT code's in HSE06 by +0.013 eV (+0.9%), and in DD-RSH-CAM by +0.011 eV (+0.7%).", "DD-RSH-CAM's share of exact exchange comes from the electronic permittivity in r²SCAN, and wasn't made self-consistent. Fitted to the screening in the random-phase approximation on r²SCAN's bands, its inverse range is 1.39 Å⁻¹.", "The search can still miss a lower structure. In 91 settled defects of a random sample, twelve further random starting structures at each charge that they held lowered the least energy at some Fermi level by over 0.1 eV in 11, in r²SCAN's first supercell. The median of those falls was 0.4 eV (17% of the gap), and the largest 1.9 eV. Counting unstable charges too, 27 of 424 states fell by over 0.1 eV. This record's values include no such further random structures.", "To scale any error here, 0.1 eV is 6.8% of this crystal's gap in HSE06. The tests and other runs of ours that the methods' notes cite mostly used earlier builds of the programs."], "on r²SCAN+rVV10": ["At a charge of −4, HSE06's search found another spin lower, by up to 0.43 eV. That may not have been run or counted in r²SCAN, so its energy there may be too high, and a level wrong or missing.", "Aligned by the mean electrostatic potential, HSE06's valence-band top lies 0.29 eV below r²SCAN+rVV10's, and its conduction-band bottom 0.17 eV above r²SCAN+rVV10's, whose gap is 1.02 eV with the supercell's settings. Unless it is said below, a deep level stays put while those edges move, so its depth changes by that edge's shift.", "With r²SCAN+rVV10, VASP also relaxed the states that are stable or nearly so in a larger supercell, of 114 atoms whose images lie 13.8 Å apart, and corrected them likewise. That changed their energies by +0.21 eV at +1, +0.18 eV at 0, +0.14 eV at −1, +0.15 eV at −2 and −0.01 eV at −3. In that cell they and the perfect crystal were last relaxed with four k-points in place of one, which by itself changed their energies by up to 0.03 eV, except that a state with a trapped or a widely spread carrier kept one, and takes that change from a state without it. The results include those changes, while the structures and the relaxation that follows a capture are the first cell's. Any other charge takes the change of the nearest one that was repeated. Counting from the valence-band top, the first cell alone gave (+1/0) at 0.14 eV; (0/−1) at 0.62 eV; (−1/−2) at 1.11 eV. A still larger cell might move the formation energy by up to as much again, either way.", "At a charge of −2, it has 5 S at 2.18 to 2.39 Å, where Mo had 6 S at 2.40 Å (of which 1 S is now 3.21 Å away), and lies 0.6 Å off the site. At a charge of −1, with one unpaired electron and 65% of the atoms' spin on three Mo, it has 5 S at 2.19 to 2.38 Å, where Mo had 6 S at 2.40 Å (of which 1 S is now 3.22 Å away), and lies 0.6 Å off the site. At a charge of 0, it has 5 S at 2.19 to 2.40 Å, where Mo had 6 S at 2.40 Å (of which 1 S is now 3.23 Å away), and lies 0.6 Å off the site. At a charge of +1, with one unpaired electron and 63% of the atoms' spin on two Mo, it has 5 S at 2.20 to 2.38 Å, where Mo had 6 S at 2.40 Å (of which 1 S is now 3.22 Å away), and lies 0.5 Å off the site.", "At a charge of 0 the defect can capture an electron from the conduction-band bottom, which frees 0.90 eV. The atoms then move, by 1.0 amu^½ Å in mass-weighted distance, and give 0.06 eV to phonons, so the emission peaks at 0.85 eV. They relax too little within the cell for the phonons' energy to be told from noise, but by a classical estimate the band is 0.13 eV wide at half its height at 300 K. As it came, that energy is 34 meV, for a Huang–Rhys factor of 1.7, which is only for information. The two states' parabolas cross 3.1 eV up, which is the classical barrier to capture without light. Any error in HSE06's gap passes into these energies. This isn't the light of a transition within Ni's own d or f shells, which wasn't calculated. With so little relaxation the barrier can't be told from noise either. In our tests of an earlier version of this method in GaN, emission peaks were 0.15 to 0.9 eV too low, or 4 to 26% of its gap.", "Each layer's mean position in its plane was held, since in a supercell one defect can make whole layers slide, as it couldn't in a large crystal. Where Ni has a partly filled d or f shell, its levels are less sure, since r²SCAN misplaces such a shell. The spin isn't settled, since in the first supercell, with two unpaired electrons the charge of 0 lies only about 0.03 eV higher than with none; and with five unpaired electrons the charge of −1 lies only about 0.15 eV higher than with one; and with two unpaired electrons the charge of −2 lies only about 0.09 eV higher than with none. At a charge of −4 a state with two unpaired electrons lay lowest in PBEsol, but had some of its charge in a band. So the one that was kept, with no unpaired electrons, may be an excited state, and that charge more stable than it seems. No sure result came of the search for a distortion that traps a hole at a charge of −2, so a lower state at a charge of −1 may have been missed.", "These further numbers aren't settled. At a charge of −1 the search for a trapped hole found one that is bound by 0.82 eV, but only 21% of it lies on its leading atom. The distortion that traps the hole costs 0.09 eV, so that its light would peak at 0.57 eV.", "With the Fermi level at the valence-band top, the formation energy is 8.88 eV at a charge of −4. By these runs that charge is never stable, and in a larger cell the defect may not keep it.", "At a charge of +2 and −3, where it isn't stable, the last carriers may be the band's own, which only so small a cell holds near the defect. The level (+1/0) lies inside r²SCAN's own valence band, and would leave the gap if it moved with that edge to HSE06's. The level (+1/0) lies so near the valence-band top that the charge +1 may not be stable.", "The chemical potentials rest on energies at 0 K in r²SCAN+rVV10, by our DFT code, of the elements, the host and any competing phases, each relaxed within its symmetry and searched for lower magnetic states in small cells. Those phases were picked from lists of known and predicted crystals by earlier calculations and learned potentials' estimates, so one may have been missed. Unmeasured cells that seem to be only the host with a little of the guest weren't counted.", "The formation energy depends only on the difference between the two chemical potentials, and other pairs may give the same."], "on HSE06": ["Our DFT code then relaxed the perfect cell and 20 of the defect's structures in HSE06, on the same lattice but without dispersion forces. The perfect cell's atoms moved by up to 0.02 Å, which gained 0.14 eV, and the defect's structures were given the same moves beforehand. The valence-band top and the gap of 1.35 eV are HSE06's by our DFT code for the crystal's own cell, whose atoms were relaxed likewise, but on a k-mesh and with its symmetry kept. That narrowed the gap by 0.13 eV.", "At each structure's end our DFT code searched for a lower electronic state, with the net spin free. The atoms were held in that search, so it can miss a state that is lower only once they have moved. At a charge of 0 the state that counts is that search's, with opposed moments and no net spin, and lies 0.03 eV below the state with two unpaired electrons from which the search began, which is part of its gain on relaxing. At a charge of −4 the state that counts is that search's, with two unpaired electrons, and lies 0.43 eV below the state with no net spin from which the search began, which is part of its gain on relaxing.", "At a charge of +1 the defect was also relaxed from the structure and spin that it has in DD-RSH-CAM, which gave no clearly lower state that it holds tightly. At a charge of 0 the defect was also relaxed from the structure and spin that it has in DD-RSH-CAM, which gave no clearly lower state that it holds tightly. At a charge of −1 the defect was also relaxed from the structure and spin that it has in DD-RSH-CAM, which gave no clearly lower state that it holds tightly. At a charge of −2 the defect was also relaxed from the structure and spin that it has in DD-RSH-CAM, which gave no clearly lower state that it holds tightly. At a charge of −3 the defect was also relaxed from the structure and spin that it has in DD-RSH-CAM, which gave no clearly lower state that it holds tightly. At a charge of −4 the defect was also relaxed from the structure and spin that it has in DD-RSH-CAM, which gave no clearly lower state that it holds tightly.", "With r²SCAN+rVV10, VASP also relaxed the states that are stable or nearly so in a larger supercell, of 114 atoms whose images lie 13.8 Å apart, and corrected them likewise. That changed their energies by +0.21 eV at +1, +0.18 eV at 0, +0.14 eV at −1, +0.15 eV at −2 and −0.01 eV at −3. In that cell they and the perfect crystal were last relaxed with four k-points in place of one, which by itself changed their energies by up to 0.03 eV, except that a state with a trapped or a widely spread carrier kept one, and takes that change from a state without it. HSE06 wasn't run in that cell, and its energies at those charges are given the same changes. Any other charge takes the change of the nearest one that was repeated.", "As the Fermi level rises through the gap, the defect's charge goes from 0 to −1, then −2, then −3. (0/−1) lies 0.40 eV above the valence-band top and 0.95 eV below the conduction-band bottom. (−1/−2) lies 0.98 eV above the valence-band top and 0.37 eV below the conduction-band bottom. (−2/−3) lies 1.33 eV above the valence-band top and 0.02 eV below the conduction-band bottom. No positive state was found to be stable in the gap (though the crossing (+1/0) lies only 0.09 eV inside the valence band).", "Counting from the valence-band top, the study from r²SCAN+rVV10's energies, in HSE06's gap of 1.48 eV on r²SCAN's structure, has (+1/0) at 0.11 eV; (0/−1) at 0.58 eV; (−1/−2) at 1.12 eV.", "At a charge of −2, it has 5 S at 2.18 to 2.38 Å, where Mo had 6 S at 2.39 Å (of which 1 S is now 3.19 Å away), and lies 0.6 Å off the site. At a charge of −1, with five unpaired electrons and 31% of the atoms' spin on one Ni, it has 6 S at 2.38 Å, where Mo had 6 S at 2.39 Å. At a charge of −3, with one unpaired electron and 50% of the atoms' spin on one Ni and one Mo, it has 5 S at 2.18 to 2.44 Å, where Mo had 6 S at 2.39 Å (of which 1 S is now 3.20 Å away), and lies 0.6 Å off the site. At a charge of 0, it has 5 S at 2.18 to 2.39 Å, where Mo had 6 S at 2.39 Å (of which 1 S is now 3.22 Å away), and lies 0.6 Å off the site.", "In HSE06 some of the charge is in a band at a charge of +2, so that state is left out.", "The defect's own relaxation in HSE06 gained 0.02 eV at +1, 0.05 eV at 0, 0.02 eV at −1, 0.01 eV at −2, 0.02 eV at −3 and 0.47 eV at −4.", "Each layer's mean position in its plane was held, since in a supercell one defect can make whole layers slide, as it couldn't in a large crystal. Where Ni has a partly filled d or f shell, its levels are less sure, since its starting structures and spins come from semilocal functionals, and a hybrid too can misplace such a shell. That near the conduction-band bottom, and at so high a charge, (−2/−3) may not lie in the gap at all, given the error of the correction for the cell's size. No sure result came of the search for a distortion that traps a hole at a charge of −2, so a lower state at a charge of −1 may have been missed."], "on DD-RSH-CAM": ["Our DFT code then relaxed the perfect cell and 19 of the defect's structures in DD-RSH-CAM, on the same lattice but without dispersion forces. The perfect cell's atoms moved by up to 0.02 Å, which gained 0.14 eV, and the defect's structures were given the same moves beforehand. The valence-band top and the gap of 1.38 eV are DD-RSH-CAM's by our DFT code for the crystal's own cell, whose atoms were relaxed likewise, but on a k-mesh and with its symmetry kept. That narrowed the gap by 0.11 eV. DD-RSH-CAM's share of exact exchange falls from 100% at short range to 8% at long range, which is the inverse of the crystal's electronic permittivity, and is half way between at 0.3 Å. Where a band edge is made of d levels whose shell isn't full, DD-RSH-CAM's gap can be far too wide: by 1 to 3 eV in the monoxides from MnO to NiO (Liu et al., 2020, J. Phys.: Condens. Matter 32, 015502). In our tests it is 0.7 eV too wide in TiO₂, whose shell is empty, and in LiCoO₂, whose cobalt has no moment, it is 6.5 eV where HSE06 gives 4.2.", "At each structure's end our DFT code searched for a lower electronic state, with the net spin free. The atoms were held in that search, so it can miss a state that is lower only once they have moved. At a charge of −2 the state that counts is that search's, with two unpaired electrons, and lies 1.30 eV below the state with no net spin from which the search began, which is part of its gain on relaxing. At a charge of −3 the state that counts is that search's, with three unpaired electrons, and lies 0.06 eV below the state with one unpaired electron from which the search began, which is part of its gain on relaxing. At a charge of −4 the state that counts is that search's, with four unpaired electrons, and lies 1.56 eV below the state with no net spin from which the search began, which is part of its gain on relaxing.", "At a charge of +1 the defect was also relaxed from the structure and spin that it has in HSE06, which gave no clearly lower state that it holds tightly. At a charge of 0 the defect was also relaxed from the structure and spin that it has in HSE06, which gave no clearly lower state that it holds tightly. At a charge of −1 the defect was also relaxed from the structure and spin that it has in HSE06, which gave the state that counts, whose gain on relaxing is from there. At a charge of −2 the defect was also relaxed from the structure and spin that it has in HSE06, which gave no clearly lower state that it holds tightly. At a charge of −3 the defect was also relaxed from the structure and spin that it has in HSE06, which gave no clearly lower state that it holds tightly.", "With r²SCAN+rVV10, VASP also relaxed the states that are stable or nearly so in a larger supercell, of 114 atoms whose images lie 13.8 Å apart, and corrected them likewise. That changed their energies by +0.21 eV at +1, +0.18 eV at 0, +0.14 eV at −1, +0.15 eV at −2 and −0.01 eV at −3. In that cell they and the perfect crystal were last relaxed with four k-points in place of one, which by itself changed their energies by up to 0.03 eV, except that a state with a trapped or a widely spread carrier kept one, and takes that change from a state without it. DD-RSH-CAM wasn't run in that cell, and its energies at those charges are given the same changes. Any other charge takes the change of the nearest one that was repeated.", "As the Fermi level rises through the gap, the defect's charge goes from 0 to −1, then −2, then −3. (0/−1) lies 0.29 eV above the valence-band top and 1.09 eV below the conduction-band bottom. (−1/−2) lies 0.89 eV above the valence-band top and 0.49 eV below the conduction-band bottom. (−2/−3) lies 1.23 eV above the valence-band top and 0.15 eV below the conduction-band bottom. No positive state was found to be stable in the gap (though the crossing (+1/0) lies only 0.26 eV inside the valence band).", "Counting from the valence-band top, the study from r²SCAN+rVV10's energies, in HSE06's gap of 1.5 eV, has (+1/0) at 0.11 eV; (0/−1) at 0.58 eV; (−1/−2) at 1.12 eV. That puts (+1/0) 1.37 eV, (0/−1) 0.90 eV and (−1/−2) 0.36 eV below HSE06's conduction-band bottom.", "At a charge of −2, with two unpaired electrons and 45% of the atoms' spin on one Ni, it has 5 S at 2.33 to 2.45 Å, where Mo had 6 S at 2.39 Å (of which 1 S is now 2.95 Å away), and lies 0.3 Å off the site. At a charge of −1, with five unpaired electrons and 35% of the atoms' spin on one Ni, it has 6 S at 2.39 to 2.48 Å, where Mo had 6 S at 2.39 Å. At a charge of −3, with three unpaired electrons and 51% of the atoms' spin on one Ni, it has 5 S at 2.31 to 2.42 Å, where Mo had 6 S at 2.39 Å (of which 1 S is now 2.94 Å away), and lies 0.4 Å off the site. At a charge of 0, with four unpaired electrons and 43% of the atoms' spin on one Ni, it has 6 S at 2.36 to 2.55 Å, where Mo had 6 S at 2.39 Å.", "In DD-RSH-CAM some of the charge is in a band at a charge of +2, so that state is left out.", "The defect's own relaxation in DD-RSH-CAM gained 0.50 eV at +1, 0.78 eV at 0, 0.11 eV at −1, 1.36 eV at −2, 0.78 eV at −3 and 1.71 eV at −4.", "At a charge of 0 the defect can capture an electron from the conduction-band bottom, which frees 1.09 eV. The atoms then move, by 1.1 amu^½ Å in mass-weighted distance, and give 0.04 eV to phonons, so the emission peaks at 1.05 eV. They relax too little within the cell for the phonons' energy to be told from noise, but by a classical estimate the band is 0.11 eV wide at half its height at 300 K. As it came, that energy is 38 meV, for a Huang–Rhys factor of 1.0, which is only for information. The two states' parabolas cross 6.8 eV up, which is the classical barrier to capture without light. Any error in DD-RSH-CAM's gap passes into these energies. This isn't the light of a transition within Ni's own d or f shells, which wasn't calculated. With so little relaxation the barrier can't be told from noise either. This hybrid's light, as it's calculated here, wasn't checked against measurement. This capture's relaxation rests on one k-point in the first supercell, and has no usable check on more. ", "Each layer's mean position in its plane was held, since in a supercell one defect can make whole layers slide, as it couldn't in a large crystal. Where Ni has a partly filled d or f shell, its levels are less sure, since its starting structures and spins come from semilocal functionals, and a hybrid too can misplace such a shell. That near the conduction-band bottom, and at so high a charge, (−2/−3) may not lie in the gap at all, given the error of the correction for the cell's size. No sure result came of the search for a distortion that traps a hole at a charge of −2, so a lower state at a charge of −1 may have been missed.", "These further numbers aren't settled. Another state at a charge of −4 isn't counted, since a carrier is held only weakly or loosely, and a distortion that wasn't calculated might trap it. If it is counted, then by DD-RSH-CAM's own states, at +2, +1, 0, −1, −2, −3 and −4, the uncounted state at a charge of −4 misses being stable by 0.54 eV."]}, "run_times": ["HSE06 single point, with a search for lower states, in our DFT code (54 atoms): 12 s on one H200.", "HSE06 relaxation, with a search for lower states, in our DFT code, 20 runs (54 atoms): 14 to 50 s each on one H200.", "HSE06 band edges of the host in our DFT code, 2 runs (6 atoms): 10 to 11 s each on 16 vCPUs (AMD EPYC).", "HSE06 relaxation of the host's own cell in our DFT code (6 atoms): 13 s on 8 vCPUs (AMD EPYC).", "DD-RSH-CAM single point, with a search for lower states, in our DFT code (54 atoms): 22 s on one H200.", "DD-RSH-CAM relaxation, with a search for lower states, in our DFT code, 19 runs (54 atoms): 16 to 83 s each on one H200.", "DD-RSH-CAM band edges of the host in our DFT code, 2 runs (6 atoms): 11 s each on 16 vCPUs (AMD EPYC).", "DD-RSH-CAM relaxation of the host's own cell in our DFT code (6 atoms): 11 s on 8 vCPUs (AMD EPYC).", "HSE06 relaxation, with a search for lower states, in our DFT code (54 atoms): 30 s on one H100.", "DD-RSH-CAM relaxation, with a search for lower states, in our DFT code, 2 runs (54 atoms): 36 to 60 s each on one H100.", "DD-RSH-CAM single point, with a search for lower states, in our DFT code (54 atoms): 28 s on one H100.", "HSE06 single point of a reference in our DFT code, 2 runs (1 atoms): 25 to 94 s each on 8 vCPUs (AMD EPYC).", "r²SCAN+rVV10 single point, with a search for lower states, in our DFT code, 5 runs (54 atoms): 59 to 182 s each on 8 vCPUs (AMD EPYC, Intel Xeon).", "r²SCAN+rVV10 single point of a reference in our DFT code, 2 runs (1 atoms): 5 s each on 8 vCPUs (AMD EPYC).", "G₀W₀ of the host in our DFT code (6 atoms): 20 s on 16 vCPUs (Intel Xeon).", "G₀W₀ of a doped supercell in our DFT code, 2 runs (54 atoms): 49 to 51 s each on 16 vCPUs (AMD EPYC)."]}